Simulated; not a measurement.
{"formula": "InSnF3", "space_group": "P2_1/m", "property": "Bader charges", "method": {"name": "r²SCAN+rVV10, with Bader's analysis of the density", "program": "our DFT code", "known_error": "In our tests on over 100 crystals, our DFT code's and VASP's mean charges of an element differed by 0.01 e in the median, and by about 0.3 e at most, in perchlorates, where our DFT code's match a calculation with all the electrons."}, "notes": ["A Bader charge is not an oxidation state: in a salt it's usually smaller, and in an alloy it also counts how the atoms share the space.", "Our own script averages the atoms' charges, and gives any maximum of the density on a bond between two like atoms of a non-metal or metalloid to those atoms.", "The values leave out spin–orbit coupling.", "The remaining notes are on the crystal's structure and ground state.", "The gap of a halide in r²SCAN+rVV10 is typically 25 to 35% too narrow, by our tests."], "caution": "The crystal's structure or ground state is in some doubt; see the notes after the results.", "values": {"mean_charges_e": {"In": 0.89, "Sn": 1.56, "F": -0.81}, "mean_basin_volumes_Å3": {"In": 25.6, "Sn": 22.1, "F": 14.6}}, "structure": {"cell": {"a": 4.388, "b": 5.875, "c": 7.453, "beta": 107.75}, "sites": [["In", "2e", 0.1216, 0.25, -0.0637], ["Sn", "2e", 0.7126, 0.25, 0.42], ["F", "2e", 0.1767, 0.25, 0.3507], ["F", "4f", 0.4078, 0.5132, 0.7939]], "relaxed_in": "r²SCAN+rVV10", "starting_structure": "a calculated one from the Alexandria database"}, "ground_state": {"method": "r²SCAN+rVV10", "program": "our DFT code", "energy_above_hull_meV_per_atom": 106, "magnetic_order": "none"}, "notes_on_the_results": {"notes": ["The remaining notes are on the crystal's structure and ground state.", "The crystal's relaxation moved far from the starting structure."]}, "run_times": {"this_property": ["Our DFT code, r²SCAN+rVV10 single point with Bader charges (10 atoms, 216 k-points): 8 s on 16 vCPUs (AMD EPYC)."]}}